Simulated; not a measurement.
{"material": "amorphous Sb₄₈Ge₁₆Se₂₉S₇", "family": "selector and phase-change alloys", "design": {"base": "Sb", "second": "Ge", "second_percent": 16, "third": "S", "third_percent": 7, "fourth": "Se", "fourth_percent": 29}, "nominal_atomic_percent": {"Ge": 16.0, "S": 7.0, "Sb": 48.0, "Se": 29.0}, "method": "One cell of this glass, which learned potentials quenched from the melt and DFT then relaxed. One cell's values scatter about the glass's. The melts were cooled under a load, which was chosen to bring six trial glasses near their measured densities. So fast a quench leaves more disorder than a real glass has, and the composition may really crystallise or unmix. The cells were relaxed in r²SCAN+rVV10 at one k-point, without spin, first by VASP and then more tightly by our DFT code, which moved this cell's atoms by up to 0.20 Å. The density, the neighbours, the spectrum and HSE06's levels are our DFT code's, of the cells as it left them. The moduli, the formation energy and any dielectric constant are VASP's, of the cells as VASP had left them. A cell counts as relaxed if no force is over 0.15 eV/Å. A learned potential proposes how the ions follow a strain or a field, and directions in which it slides are pinned. That can leave one cell's modulus a fifth too high. The moduli are Voigt's averages, an upper bound. Neighbours are counted within 0.4 Å of the sum of their covalent radii but not across four-membered rings, and their means are over the atoms. The mean bond length averages each kind of bond's median. The formation energy is from the elements' crystals and molecules, whose runs had their own cutoff and k-meshes, with no correction. The electrons' responses are plain r²SCAN's. The spectrum is our DFT code's, of independent electrons on a 2×2×2 mesh, with the empty bands raised by HSE06's shift. Tauc's line is fitted where α is 100,000 to 400,000 per cm. The index is at 1550 nm, from that spectrum alone. The index leaves out the defects' absorption, below the Tauc gap or under 0.25 eV in r²SCAN. A nearly gapless cell's index can be a fifth from the others'. In plain r²SCAN this cell's gap is 0.55 eV at Γ, but 0.32 eV on the spectrum's mesh, so a gap at Γ overstates its band gap.", "check_against_measurements": {"summary": "Against measurements on chalcogenide films and glasses, this method's mean error, and its root-mean-square error in a change, were: density 3% low and 4% (32 cases, and 1 with no value); Young's modulus 14% low and 20% (32 cases); index 7% high and 11% (18 cases); dielectric constant κ 4% high and 24% (8 cases, and 2 with no value); Tauc gap 22% low and 29% (27 cases). Over amorphous materials of all sorts, they were 1% high and 2% for 50 bond lengths, and 1% high and 13% for 53 coordination numbers. Between like materials the Tauc gap did no better than predicting no change. There were too few cases to judge dielectric constant κ. No formation energy or thermal conductivity was compared. The check didn't have our DFT code's relaxation, spectra and levels, so the errors with those are untested.", "properties": {"density": {"bar": "met", "least_change_taken_as_resolved": "10%"}, "Young's modulus": {"bar": "missed, with an error in a change of 20%, against a bar of 13% and 44% for predicting no change", "least_change_taken_as_resolved": "22%"}, "refractive index": {"bar": "missed, with an error in a change of 11%, against a bar of 3.5% and 22% for predicting no change", "least_change_taken_as_resolved": "13%"}, "mean bond length": {"bar": "missed, with an error in a change of 2.7% among films, against a bar of 2% and 22% for predicting no change", "least_change_taken_as_resolved": "4%"}, "mean coordination number": {"bar": "missed, with an error in a change of 13% (15% among films), against a bar of 10% and 69% for predicting no change", "least_change_taken_as_resolved": "17%"}}, "failed": {"Tauc gap, between like materials": "an error in a change of 29%, against a bar of 9% and 24% for predicting no change"}}, "atoms_in_the_cell": {"Ge": 16, "S": 7, "Sb": 48, "Se": 29}, "density_g_per_cm3": 5.264, "youngs_modulus_gpa": null, "mean_coordination": 2.82, "mean_bond_length_angstrom": 2.659, "formation_energy_ev_per_atom": -0.048, "refractive_index": 4.558, "tauc_gap_ev": 0.528, "bulk_modulus_gpa": null, "shear_modulus_gpa": null, "hse06_gap_between_levels_at_gamma_ev": 0.742, "failures": ["It gave no response to a field. The electrons didn't reach self-consistency."], "structure_from_the_learned_potential": {"cubic_cell_side_angstrom": 14.251, "positions_angstrom": {"Ge": [[10.073, 6.999, 13.585], [13.466, 10.962, 5.211], [4.764, 7.096, 4.614], [7.469, 11.323, 7.313], [6.607, 12.51, 5.292], [11.585, 4.598, 11.631], [6.934, 8.012, 12.536], [2.946, 12.605, 5.901], [3.459, 4.345, 7.376], [1.71, 6.361, 2.188], [4.631, 5.171, 11.146], [2.077, 4.112, 5.309], [12.301, 10.959, 13.003], [11.865, 3.137, 7.698], [14.129, 5.118, 5.733], [13.097, 8.028, 11.346]], "S": [[6.407, 4.324, 9.977], [8.224, 14.062, 4.85], [4.788, 13.804, 5.278], [4.776, 2.551, 7.121], [5.761, 2.494, 3.721], [4.644, 6.275, 7.078], [9.801, 3.589, 10.792]], "Sb": [[7.052, 4.306, 2.47], [14.038, 10.029, 2.769], [4.516, 4.3, 13.648], [8.134, 12.439, 14.117], [10.758, 14.109, 6.616], [6.354, 0.885, 1.097], [13.71, 7.742, 13.909], [13.446, 7.665, 7.885], [6.957, 5.261, 7.169], [11.541, 5.229, 4.834], [6.291, 0.905, 12.443], [5.273, 11.032, 14.205], [4.267, 11.623, 2.545], [4.014, 12.509, 12.075], [1.835, 2.188, 2.107], [5.638, 2.028, 9.428], [2.826, 1.911, 10.085], [0.527, 13.176, 4.616], [9.911, 10.132, 13.949], [0.203, 0.75, 6.793], [8.848, 13.985, 11.815], [13.687, 10.519, 7.781], [1.451, 11.295, 11.328], [9.209, 0.127, 1.69], [0.565, 10.426, 13.932], [2.969, 1.983, 12.934], [2.289, 10.36, 8.316], [7.607, 2.227, 5.288], [0.575, 3.582, 13.473], [10.96, 11.765, 4.792], [12.194, 14.103, 3.018], [12.131, 7.933, 2.299], [10.119, 1.612, 13.664], [9.062, 8.573, 5.709], [11.107, 1.622, 9.821], [2.361, 4.709, 9.79], [2.109, 6.151, 13.724], [3.263, 8.858, 0.334], [2.375, 8.843, 3.094], [7.562, 3.102, 13.829], [12.294, 1.96, 5.256], [0.333, 13.929, 11.751], [7.244, 8.595, 0.929], [8.274, 7.614, 8.306], [5.319, 10.692, 10.178], [0.054, 13.625, 0.414], [10.067, 10.706, 7.412], [13.268, 1.967, 1.32]], "Se": [[8.891, 6.645, 1.514], [13.965, 4.241, 8.039], [7.603, 9.988, 11.324], [13.536, 3.287, 11.218], [4.844, 7.57, 11.414], [2.604, 12.967, 8.278], [11.512, 4.974, 13.934], [12.17, 10.152, 10.76], [5.092, 7.225, 1.496], [10.516, 10.113, 2.201], [9.211, 3.136, 3.376], [8.278, 6.152, 12.083], [13.9, 5.338, 2.636], [6.663, 11.033, 3.411], [3.442, 5.093, 3.537], [10.323, 4.904, 7.139], [3.473, 10.299, 5.907], [2.165, 1.829, 4.694], [12.12, 13.315, 12.548], [7.113, 6.146, 4.561], [2.459, 13.99, 1.557], [1.007, 7.223, 6.075], [11.62, 7.886, 5.163], [9.067, 0.968, 8.304], [0.802, 7.742, 10.025], [6.374, 9.17, 7.324], [11.404, 6.643, 10.441], [6.608, 12.654, 9.097], [12.686, 13.752, 8.381]]}}, "structure_relaxed_by_dft": {"cubic_cell_side_angstrom": 14.428, "positions_angstrom": {"Ge": [[10.072, 6.92, 13.83], [13.631, 11.199, 5.376], [4.884, 7.291, 4.616], [7.598, 11.37, 7.372], [6.62, 12.488, 5.352], [11.777, 4.852, 11.793], [6.952, 7.971, 12.615], [3.005, 12.89, 6.328], [3.497, 4.487, 7.442], [1.747, 6.392, 2.175], [4.677, 5.119, 11.263], [2.101, 4.324, 5.393], [12.509, 11.142, 13.393], [12.084, 3.227, 7.637], [14.289, 5.322, 5.682], [13.367, 8.235, 11.645]], "S": [[6.393, 4.233, 10.046], [8.067, 13.938, 4.343], [4.951, 13.931, 5.609], [4.684, 2.625, 7.139], [5.649, 2.467, 3.697], [4.793, 6.347, 7.177], [10.134, 3.793, 10.74]], "Sb": [[7.037, 4.212, 2.512], [14.11, 10.159, 2.917], [4.51, 4.128, 13.751], [8.546, 12.489, 14.185], [10.677, 14.425, 6.511], [6.366, 0.903, 0.916], [14.086, 7.936, 14.181], [13.55, 7.896, 8.145], [7.039, 5.264, 7.059], [11.604, 5.444, 4.951], [6.362, 0.906, 12.483], [5.867, 11.274, 14.197], [4.62, 11.981, 2.259], [4.244, 12.679, 12.231], [1.565, 2.499, 2.255], [5.539, 2.005, 9.408], [2.712, 2.0, 10.073], [0.619, 13.307, 4.535], [10.122, 9.997, 13.936], [0.123, 0.739, 6.674], [8.877, 14.094, 11.844], [14.084, 10.721, 7.941], [1.508, 11.524, 11.65], [9.159, 0.272, 1.503], [0.634, 10.646, 14.313], [2.754, 1.957, 12.93], [2.484, 10.202, 8.284], [7.434, 1.788, 5.183], [0.515, 3.697, 13.696], [11.075, 11.835, 4.942], [12.599, 13.749, 2.918], [12.212, 8.101, 2.222], [10.148, 1.645, 13.594], [9.203, 8.673, 5.776], [11.413, 1.802, 9.821], [2.401, 4.78, 9.857], [2.227, 6.072, 13.907], [3.44, 9.535, 1.099], [2.086, 8.719, 3.475], [7.588, 3.158, 13.848], [12.418, 2.017, 5.26], [0.296, 14.146, 12.096], [7.348, 8.58, 0.836], [8.39, 7.572, 8.288], [5.404, 10.886, 10.236], [0.172, 13.906, 0.586], [10.182, 10.762, 7.51], [13.241, 1.839, 1.611]], "Se": [[8.878, 6.544, 1.552], [14.162, 4.349, 7.964], [7.654, 9.95, 11.415], [13.876, 3.849, 11.324], [4.883, 7.514, 11.503], [3.032, 12.704, 8.855], [11.57, 4.973, 14.135], [12.688, 10.456, 11.086], [5.156, 7.501, 1.724], [10.538, 10.149, 2.073], [9.145, 3.017, 3.501], [8.35, 6.121, 12.216], [14.18, 5.31, 2.73], [6.431, 10.762, 3.68], [3.51, 5.232, 3.607], [10.496, 5.006, 7.258], [3.657, 10.56, 5.98], [2.101, 2.007, 4.772], [12.243, 13.509, 12.99], [7.177, 6.174, 4.544], [2.539, 0.185, 1.521], [0.871, 7.45, 6.282], [11.758, 8.044, 5.292], [9.252, 1.213, 8.511], [0.787, 7.804, 10.209], [6.475, 9.215, 7.455], [11.47, 7.036, 10.864], [6.965, 12.7, 9.27], [12.631, 13.899, 8.139]]}}, "structure_as_vasp_had_left_it": {"cubic_cell_side_angstrom": 14.426, "positions_angstrom": {"Ge": [[10.083, 6.922, 13.818], [13.649, 11.204, 5.36], [4.901, 7.3, 4.608], [7.595, 11.383, 7.357], [6.599, 12.539, 5.364], [11.766, 4.83, 11.783], [6.951, 7.948, 12.638], [2.978, 12.838, 6.254], [3.517, 4.484, 7.439], [1.743, 6.39, 2.174], [4.66, 5.108, 11.287], [2.123, 4.307, 5.381], [12.497, 11.151, 13.383], [12.089, 3.211, 7.64], [14.303, 5.304, 5.677], [13.351, 8.226, 11.639]], "S": [[6.388, 4.232, 10.078], [8.105, 14.039, 4.509], [4.885, 13.944, 5.539], [4.715, 2.619, 7.146], [5.692, 2.521, 3.697], [4.801, 6.357, 7.186], [10.109, 3.763, 10.75]], "Sb": [[7.077, 4.253, 2.458], [14.114, 10.166, 2.894], [4.466, 4.119, 13.784], [8.524, 12.48, 14.218], [10.725, 14.386, 6.536], [6.311, 0.89, 0.974], [14.061, 7.938, 14.184], [13.553, 7.872, 8.135], [7.051, 5.283, 7.071], [11.617, 5.435, 4.947], [6.281, 0.84, 12.531], [5.842, 11.255, 14.182], [4.606, 11.995, 2.25], [4.235, 12.641, 12.169], [1.593, 2.481, 2.227], [5.546, 2.0, 9.432], [2.704, 1.997, 10.051], [0.631, 13.319, 4.508], [10.11, 9.999, 13.935], [0.162, 0.74, 6.678], [8.844, 14.096, 11.881], [14.076, 10.706, 7.929], [1.473, 11.523, 11.6], [9.124, 0.258, 1.57], [0.636, 10.651, 14.294], [2.732, 1.938, 12.915], [2.493, 10.253, 8.34], [7.478, 1.944, 5.222], [0.486, 3.68, 13.692], [11.086, 11.822, 4.914], [12.549, 13.764, 2.892], [12.202, 8.098, 2.238], [10.115, 1.637, 13.656], [9.21, 8.676, 5.766], [11.403, 1.778, 9.828], [2.392, 4.784, 9.849], [2.198, 6.075, 13.894], [3.442, 9.523, 1.094], [2.088, 8.715, 3.48], [7.535, 3.131, 13.875], [12.433, 2.005, 5.253], [0.279, 14.161, 12.057], [7.359, 8.595, 0.853], [8.433, 7.586, 8.296], [5.434, 10.809, 10.216], [0.125, 13.9, 0.552], [10.188, 10.775, 7.509], [13.238, 1.865, 1.601]], "Se": [[8.914, 6.563, 1.571], [14.172, 4.333, 7.964], [7.664, 9.923, 11.42], [13.856, 3.806, 11.31], [4.865, 7.511, 11.551], [2.955, 12.798, 8.778], [11.585, 4.972, 14.129], [12.672, 10.449, 11.073], [5.168, 7.492, 1.737], [10.537, 10.162, 2.081], [9.19, 3.043, 3.444], [8.337, 6.086, 12.243], [14.168, 5.311, 2.731], [6.507, 10.858, 3.635], [3.519, 5.23, 3.594], [10.498, 4.991, 7.255], [3.707, 10.522, 6.026], [2.128, 1.99, 4.748], [12.214, 13.519, 12.954], [7.2, 6.196, 4.56], [2.517, 0.157, 1.475], [0.893, 7.433, 6.281], [11.777, 8.044, 5.29], [9.253, 1.171, 8.492], [0.783, 7.792, 10.211], [6.502, 9.206, 7.433], [11.46, 7.014, 10.843], [6.935, 12.683, 9.27], [12.697, 13.893, 8.17]]}}, "notes_on_the_results": {"why_null": "Values of youngs_modulus_gpa, bulk_modulus_gpa and shear_modulus_gpa that aren't known to be sound are left out."}, "run_times": ["melt and quench on a learned NEP in LAMMPS, and an anneal on PET-MAD-S 1.6, 6 runs (100 atoms): 1,068 to 1,305 s each on 4 vCPUs (AMD EPYC).", "r²SCAN+rVV10 relaxation in our DFT code, 6 runs (100 atoms): 84 to 215 s each on 8 vCPUs (AMD EPYC, Intel Xeon).", "r²SCAN optical spectrum and HSE06 levels in our DFT code, 6 runs (100 atoms): 112 to 149 s each on 16 vCPUs (AMD EPYC)."]}